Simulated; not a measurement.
{"formula": "Cu3SbSe4", "space_group": "Pmn2_1", "property": "band gap", "method": {"name": "HSE06, without phonons or spin–orbit coupling, but for the values that name the coupling", "program": "dft", "known_error": "In our tests HSE06 closed several narrow gaps, of up to 0.3 eV, and an optical one of 0.75 eV. A zero can also be false where the real crystal has a lower symmetry."}, "notes": ["The calculation keeps the crystal's symmetry, so it could miss a gap that needs orbitals or charges to order, or atoms to pair.", "The remaining notes are on the crystal's structure and ground state.", "r²SCAN puts Cu's and Ag's filled d levels too high, so such a compound's gap is typically 0.6 to 1.1 eV too narrow, and can close."], "structure": {"cell": {"a": 7.97, "b": 6.885, "c": 6.592}, "sites": [["Cu", "2a", 0, 0.1654, 0], ["Cu", "4b", 0.2494, 0.6694, -0.0019], ["Sb", "2a", 0, 0.8341, 0.5003], ["Se", "2a", 0, 0.1862, 0.6352], ["Se", "2a", 0, 0.8315, 0.1051], ["Se", "4b", 0.2353, 0.3446, 0.1341]], "relaxed_in": "r²SCAN", "starting_structure": "a calculated one from the Alexandria database"}, "values": {"band_gap_eV": 0.0, "band_gap_with_spin_orbit_eV": 0.0}, "measured": ["Measured on Cu3SbSe4 (I-42m): band gap 0.3 eV (polycrystal, Goldsmid-Sharp thermal gap from the measured Seebeck maximum).", "Measured on Cu3SbSe4 (tetragonal diamond-like): band gap 0.3 eV (approximate value).", "Measured on Cu3SbSe4 (I-42m): band gap 0.31 eV (298 K)."], "ground_state": {"method": "r²SCAN", "program": "dft", "energy_above_hull_meV_per_atom": 10, "band_gap_eV": 0.0, "band_gap_with_spin_orbit_eV": 0.0, "magnetic_order": "none"}, "notes_on_the_results": {"notes": ["The bands touch, cross or nearly do, so any gap is under 0.05 eV.", "The band edges aren't followed once the gap has closed, so how far the bands overlap or have crossed is unknown.", "When HSE06 is made self-consistent with spin–orbit coupling, any gap is still under 0.05 eV.", "The remaining notes are on the crystal's structure and ground state.", "The crystal lies 10 meV per atom above another structure of this formula, a measured one (COD 8104120) in space group I-42m."]}, "run_times": {"this_property": ["HSE06 single point with band energies (16 atoms, 54 k-points, bands at 11 k-points): 1.7 min on 16 vCPUs (AMD EPYC).", "HSE06 single point (16 atoms, 54 k-points): 75 s on 16 vCPUs (AMD EPYC).", "HSE06+SOC single point with band energies, 2 runs (16 atoms, 54 k-points): 21 min (bands at 2 k-points) and 27 min (bands at 4 k-points) on 8 vCPUs (AMD EPYC).", "Together these used 7.2 vCPU-hours."]}}